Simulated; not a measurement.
{"formula": "Ba4In3Al", "space_group": "Pmm2", "property": "magnetic moments under pressure", "method": {"name": "r²SCAN, from cells of slightly less and more volume with the shape and atoms relaxed, at 0 K", "program": "dft", "known_error": "In our tests of r²SCAN on three strongly magnetic metals, the net moment's fall with pressure was within 12% of the measured one in two of them, but three times too small in YFe₂, and in 29 crystals whose d ln m/d ln V was 1 or more, another meta-GGA found no magnetic order in half, and typically differed by a factor of two in the rest."}, "caution": "Some of these results are doubtful; see the notes after them.", "structure": {"cell": {"a": 4.795, "b": 4.979, "c": 13.618}, "sites": [["Ba", "1a", 0, 0, 0], ["Ba", "1b", 0, 0.5, 0.2848], ["Ba", "1c", 0.5, 0, 0.4991], ["Ba", "1d", 0.5, 0.5, 0.7879], ["In", "1a", 0, 0, 0.709], ["In", "1b", 0, 0.5, 0.5773], ["In", "1c", 0.5, 0, 0.2032], ["Al", "1d", 0.5, 0.5, 0.082]], "relaxed_in": "r²SCAN", "starting_structure": "a calculated one from the Alexandria database"}, "values": {"log_moment_slope_with_log_volume": 0.87, "hydrostatic_bulk_modulus_GPa": 21.3}, "ground_state": {"method": "r²SCAN", "program": "dft", "energy_above_hull_meV_per_atom": 52, "magnetic_order": "antiferromagnetic"}, "notes_on_the_results": {"notes": ["With 2% less and more volume (steps of 0.02 in ln V), and the shape and atoms relaxed, in the same magnetic order, the pressure changes by +0.44 and −0.41 GPa, which is a bulk modulus of 21.3 GPa. Each 1% of volume changes a by 0.53%, b by 0.13% and c by 0.34%.", "The integral of the spin density's size, which is 0.20 μB per atom, changes by −1.91% when squeezed and by +1.57% when stretched, so d ln m/d ln V is 0.87.", "Its elastic constants didn't settle whether the structure is mechanically stable, and these results are for it with its symmetry kept.", "The remaining notes are on the crystal's structure and ground state.", "Only some starts reach its moments, and DFT often gives such a metal moments that the real one lacks, so this one's may not be real."]}, "run_times": {"this_property": ["r²SCAN relaxation in a fixed cell, 6 runs (16 atoms, 144 k-points, spin-polarised): from 67 s to 4.2 min (both of those: 3 steps) on 16 vCPUs, summing to 16 min."]}}